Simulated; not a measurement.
{"material": "A free film of monoclinic (P2₁/c) HfO2 with (010) faces, 6 layers of cations thick, at its crystal's own lattice, bare", "series": ["A free film of HfO2, about 1.5 nm thick, at its crystal's own lattice, bare. What changes is the phase and its face.", "A free film of HfO2 with faces that come from the fluorite cube's {100}, 6 layers of cations thick, at its crystal's own lattice, bare. What changes is the phase and its face.", "A free film of a compound in the phase monoclinic (P2₁/c) with (010) faces, 6 layers of cations thick, at its crystal's own lattice, bare. What changes is the compound.", "A free film of monoclinic (P2₁/c) HfO2 with (010) faces, at its crystal's own lattice, bare. What changes is the thickness.", "A free film of monoclinic (P2₁/c) HfO2 with (010) faces, 6 layers of cations thick, bare. What changes is the strain.", "A free film of monoclinic (P2₁/c) HfO2 with (010) faces, 6 layers of cations thick, at its crystal's own lattice, with both faces ended alike. What changes is the ending.", "A free film of monoclinic (P2₁/c) HfO2 with (010) faces, 6 layers of cations thick, at its crystal's own lattice, bare. What changes is the cell, in which a larger one allows more reconstructions."], "method": "Plane-wave PAW DFT in VASP 6.6.1, with static nuclei and a 600 eV cutoff, on a neutral periodic film of Hf12O24 with 14 Å of vacuum and a dipole correction. It was cut from the crystal's r²SCAN+rVV10 structure (indexed on a cell of 5.087, 5.183 and 5.249 Å at 90.0°, 99.3° and 90.0°), with a face of 5.087 × 5.249 Å at 80.7°. Energies are on a 2×2 k-mesh that is shifted off Γ. Levels are on a 2×2 one with Γ, which can miss a band's edge, and so are HSE06's energies, as differences from r²SCAN+rVV10's. One-shot HSE06 is HSE06's energy and levels on r²SCAN+rVV10's orbitals, without self-consistency. There is no vibrational energy, substrate or electrode. The learned potential PET-MAD, with an electrostatic term of ours, relaxed 163 arrangements of a face on 1 cut between the layers of cations, with the inside held, and then 10 whole films. It also relaxed 20 starts made from the forms that like films take at another thickness or strain, in a smaller cell or in a like compound. With steps from PET-MAD, r²SCAN+rVV10 relaxed 1 structure. No larger cell was searched, and no other phase unless this film or a like one fell into it. Every atom was free, with no symmetry. The other functionals' values are single points on that structure and on its crystal's. By our own marks, a film keeps its phase if at most a twentieth of its middle layers' bonds break, as few are new, and as vectors they lie within 0.42 Å of the crystal's on average. A bond that moves by over 1.2 Å counts as broken.", "known_errors": ["r²SCAN+rVV10's bare surface energies, as means over Wulff shapes, against 17 measured on oxides, nearly all by calorimetry on powders: 28% off on average (our mark is 25%), and 7 are too large in size; the changes between them are 79% off (mark 50%), and 37 of 49 go the right way. This missed our marks. The measurements disagree too: monoclinic ZrO2 has 3.45 J/m² by its heat of solution (Radha et al., 2009), and 1.93 by that of adsorbing water (Drazin and Castro, 2015).", "r²SCAN+rVV10's shifts of the outer atoms, against 18 from diffraction on TiO2, Al2O3, MgO and ZnO: 64% off on average (our mark is 40%), and 12 are too large in size; 16 of 18 have the right sign. This missed our marks.", "The crystals' ionisation energies in HSE06, one-shot or self-consistent, against 9 from photoemission on oxides and GaN: 7% off on average (our mark is 10%), and 3 are too large in size; the changes between them are 71% off (mark 50%), and 24 of 27 go the right way. This missed our marks.", "A search with twice the effort, from another seed, found a lower form, by over 0.02 J/m², in 0 of 40 bare films that keep their phase. The largest gain was 0.00 J/m², or 0% of their mean surface energy.", "The records give the forms so found, but a film with no such start may have missed as much.", "In PBEsol, Quantum ESPRESSO's energies for each area differ from VASP's by 1.1% on average, in 82 of our bare films.", "On average over the 348 of our bare HfO2 films that had both, one-shot HSE06 differs from self-consistent HSE06 by 0.3% in the energy for each area, +0.05 eV (+0.6%) in the ionisation energy and +0.13 eV (+2.5%) in the gap.", "Another code, our DFT code, with its own PAW files, puts the polar, antipolar and tetragonal crystals' r²SCAN+rVV10 energies over the monoclinic's within 2.1 meV per cation of VASP's, and within 3.5%."], "thickness_at_the_crystal's_density_nm": 1.55, "r²SCAN+rVV10_phase": "Of the 42 bonds that its middle has as cut, it has broken 2, and it has made 0 new. As vectors they lie 0.29 Å from the crystal's. The coordination there is 6.6. So it keeps its phase.", "energies": {"about": "The film's energy over that of its crystal, for the area of its two faces, so it's their mean.", "surface_energy_J_per_m2": {"r²SCAN+rVV10": 1.796, "r²SCAN": 1.563, "PBEsol": 1.478, "LDA": 1.733, "one-shot HSE06": 1.433, "HSE06": 1.431, "spread_as_percent_of_the_main_value": 20}, "the_compound's_usual_phase": "monoclinic (P2₁/c)", "the_film's_energy_over_that_phase's_crystal_meV_per_cation": {"r²SCAN+rVV10": 492.2, "r²SCAN": 428.5, "PBEsol": 405.1, "LDA": 475.0, "one-shot HSE06": 392.7, "HSE06": 392.3}}, "r²SCAN+rVV10_stress": {"about": "The film's stress beyond its crystal's, as the mean of its two faces. It's positive where a face would shrink, and x is along the cell's first axis.", "surface_stress_N_per_m": {"xx": 0.92, "yy": 5.23, "xy": 0.34}}, "levels_eV": {"the_top's_vacuum_over_the_bottom's": {"r²SCAN+rVV10": 0.0, "r²SCAN": 0.0, "PBEsol": 0.0, "LDA": 0.0, "HSE06": 0.0}, "about_the_edges": "Against the vacuum beside each face. The film's own edges are its last filled and first empty levels, wherever in the film they lie. The crystal's edges are those of the bulk, placed by the mean potential at the middle layers' cations, so they leave out surface states and confinement.", "the_film's_own_edges": {"r²SCAN+rVV10": {"top": {"ionisation_energy": 8.35, "electron_affinity": 3.96}, "bottom": {"ionisation_energy": 8.35, "electron_affinity": 3.96}, "gap": 4.39}, "one-shot HSE06": {"top": {"ionisation_energy": 9.11, "electron_affinity": 3.47}, "bottom": {"ionisation_energy": 9.11, "electron_affinity": 3.47}, "gap": 5.64}, "HSE06": {"top": {"ionisation_energy": 9.12, "electron_affinity": 3.58}, "bottom": {"ionisation_energy": 9.12, "electron_affinity": 3.58}, "gap": 5.54}}, "the_crystal's_edges": {"r²SCAN+rVV10": {"top": {"ionisation_energy": 8.27, "electron_affinity": 3.71}, "bottom": {"ionisation_energy": 8.27, "electron_affinity": 3.71}, "gap": 4.55}, "one-shot HSE06": {"top": {"ionisation_energy": 9.0, "electron_affinity": 3.25}, "bottom": {"ionisation_energy": 9.0, "electron_affinity": 3.25}, "gap": 5.75}, "HSE06": {"top": {"ionisation_energy": 9.02, "electron_affinity": 3.37}, "bottom": {"ionisation_energy": 9.02, "electron_affinity": 3.37}, "gap": 5.66}}}, "r²SCAN+rVV10_structure": {"about": "Coordinations are Hoppe's effective ones, with their weighted bond lengths. An anion's charge is Bader's, with its hydrogens'. A face's anions are those down to 1.2 Å under its outer layer of cations.", "space_group_within_0.05_A": "Pc", "its_cut_leaves_two_like_faces": true, "the_crystal": {"coordination": 6.8, "bond_A": 2.125, "bader_charge_e": 2.65, "anions": ["4 O on 3 cations at 2.08 Å, -1.30 e", "4 O on 4 cations at 2.19 Å, -1.35 e"]}, "layers_of_cations_from_the_top": {"coordination": [5.3, 6.5, 6.6, 6.6, 6.5, 5.3], "bond_A": [2.078, 2.128, 2.118, 2.118, 2.128, 2.078], "bader_charge_e": [2.61, 2.64, 2.65, 2.65, 2.64, 2.61]}, "spacings_between_them_A": [2.38, 2.642, 2.571, 2.642, 2.38], "their_changes_from_the_crystal's_percent": [-8.2, 2.0, -0.8, 2.0, -8.2], "each_face's_anions_and_any_foreign_ones_inside": {"top": ["2 O on 2 cations at 1.98 Å, -1.24 e", "2 O on 4 cations at 2.22 Å, -1.37 e"], "bottom": ["2 O on 2 cations at 1.98 Å, -1.24 e", "2 O on 4 cations at 2.21 Å, -1.37 e"]}, "cell_A": [[5.087, 0.0, 0.0], [0.849, 5.18, 0.0], [0.0, 0.0, 28.7]], "fractional_positions": {"O": "0.4960 0.5054 0.7565; 0.9982 0.0012 0.7564; 0.9981 0.5058 0.6928; 0.4969 0.0019 0.6915; 0.5086 0.4975 0.6661; 0.9921 0.0206 0.6649; 0.0996 0.6181 0.6052; 0.5361 0.0333 0.5973; 0.6109 0.5515 0.5795; 0.0584 0.1517 0.5777; 0.9310 0.8569 0.5156; 0.4404 0.0405 0.5028; 0.4403 0.5405 0.4972; 0.9310 0.3570 0.4844; 0.0582 0.6517 0.4223; 0.6107 0.0514 0.4205; 0.5358 0.5333 0.4027; 0.0993 0.1181 0.3948; 0.9916 0.5206 0.3351; 0.5081 0.9976 0.3339; 0.4963 0.5020 0.3085; 0.9976 0.0058 0.3072; 0.9973 0.5009 0.2436; 0.4952 0.0052 0.2435", "Hf": "0.7468 0.2522 0.7199; 0.2489 0.7548 0.7197; 0.7475 0.7447 0.6371; 0.2404 0.2634 0.6366; 0.2812 0.8071 0.5523; 0.7251 0.2362 0.5373; 0.7250 0.7362 0.4627; 0.2811 0.3071 0.4477; 0.2401 0.7634 0.3634; 0.7472 0.2446 0.3629; 0.2483 0.2548 0.2803; 0.7463 0.7522 0.2801"}}, "run_times": ["a crystal's r²SCAN+rVV10 relaxation in VASP, with steps from PET-MAD, 3 runs (12 to 24 atoms): 415 to 482 s each on 16 vCPUs (AMD EPYC).", "a search of the faces with the learned potential PET-MAD, 2 runs (36 atoms): 112 to 227 s each on 16 vCPUs (AMD EPYC, Intel Xeon).", "a film's r²SCAN+rVV10 relaxation in VASP, with steps from PET-MAD (36 atoms): 463 s on 16 vCPUs (AMD EPYC).", "relaxations with the learned potential PET-MAD, 2 runs (36 atoms): 22 to 27 s each on 8 vCPUs (AMD EPYC, Intel Xeon).", "a film's single points in VASP, in r²SCAN+rVV10, r²SCAN, PBEsol and the LDA, with Bader's charges by critic2 (36 atoms): 526 s on 16 vCPUs (Intel Xeon).", "a film's one-shot HSE06 single point in VASP, after one in r²SCAN+rVV10 (36 atoms): 325 s on 16 vCPUs (Intel Xeon).", "a film's HSE06 single point in VASP, after one in r²SCAN+rVV10 (36 atoms): 2,075 s on 32 vCPUs (Intel Xeon).", "a crystal's single points in VASP, in r²SCAN+rVV10, r²SCAN, PBEsol and the LDA, with Bader's charges by critic2 (12 atoms): 205 s on 8 vCPUs (AMD EPYC).", "a crystal's one-shot HSE06 single point in VASP, after one in r²SCAN+rVV10, 2 runs (12 atoms): 109 to 135 s each on 8 vCPUs (AMD EPYC).", "a crystal's HSE06 single point in VASP, after one in r²SCAN+rVV10 (12 atoms): 406 s on 16 vCPUs (Intel Xeon).", "a crystal's single points in VASP, in r²SCAN+rVV10, r²SCAN, PBEsol and the LDA, with Bader's charges by critic2 (12 atoms): 176 s on 16 vCPUs (AMD EPYC).", "a crystal's HSE06 single point in VASP, after one in r²SCAN+rVV10 (12 atoms): 583 s on 32 vCPUs (AMD EPYC).", "a crystal's r²SCAN+rVV10 relaxation in VASP, with steps from PET-MAD, 6 runs (12 atoms): 264 to 519 s each on 8 vCPUs (AMD EPYC)."]}